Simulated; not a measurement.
{"formula": "LaAuSb2", "space_group": "P4/nmm", "property": "sound speeds, the Debye temperature, and rough estimates of the thermal conductivity", "method": {"name": "Christoffel's equation for sound, starting from the crystal as relaxed in RPBE", "program": "dft", "run_in": "RPBE", "by_quantity": ["Debye temperature, longitudinal speed of sound, transverse speed of sound: RPBE, from the elastic constants"], "in_general": "The elastic constants, from strained cells in the ground state's own method, give the speeds and the Debye temperature. Cahill's model gives the conductivity of a glass, and Slack's formula a rough one for the crystal, with no scattering calculated and the anharmonicity guessed from Poisson's ratio. In our test on 51 measured crystals, with r²SCAN's elastic constants, Slack's was typically off by a factor of 2.6, either way. The ground state's own program gives the stresses. Our own scripts fit the elastic constants to them, and apply the published formulas.", "as_run": ["The strained cells have a Gaussian smearing of 0.1 eV, on a k-mesh whose supercell is about 100 Å across."]}, "values": {"longitudinal_sound_speed_of_a_polycrystal_in_km/s": 3.3, "shear_sound_speed_of_a_polycrystal_in_km/s": 1.75, "Debye_mean_of_the_sound_speeds_in_km/s": 1.94, "highest_sound_speed_in_any_direction_in_km/s": 3.55, "lowest_sound_speed_in_any_direction_in_km/s": 1.52, "acoustic_impedance_of_a_polycrystal_in_MRayl": 29.0, "Debye_temperature_from_the_elastic_constants_in_K": 192, "least_lattice_thermal_conductivity_at_300_K_by_Cahill's_model_in_W/(m_K)": 0.4, "lattice_thermal_conductivity_at_300_K_by_Slack's_formula_in_W/(m_K)": null}, "structure": {"origin_choice": 2, "cell": {"a": 4.518, "c": 10.724}, "sites": [["La", "2c", 0.25, 0.25, 0.2529], ["Au", "2a", 0.75, 0.25, 0], ["Sb", "2b", 0.75, 0.25, 0.5], ["Sb", "2c", 0.25, 0.25, 0.8288]], "relaxed_in": "RPBE", "starting_structure": "a measured one from the Crystallography Open Database"}, "notes_on_the_results": {"notes": ["Sound, from the elastic constants by the DFT code's RPBE: in a polycrystal 3.30 km/s lengthwise and 1.75 in shear, from a bulk modulus of 59.9 GPa, a shear modulus of 26.9 GPa and a density of 8.79 g/cm³. Its acoustic impedance is 29.0 MRayl.", "The three waves' speeds in km/s are 3.41, 2.09 and 1.72 along a; 2.89, 1.72 and 1.72 along c. Over all directions they range from 1.52 to 3.55.", "Debye temperature: 192 K, from a mean speed of 1.94 km/s, which is over the single crystal's directions and weights the slowest waves most.", "Cahill's model gives 0.40 W/(m K) at 300 K for the conductivity that its lattice would have as a glass, which is roughly the least that it could have.", "In RPBE it is a metal, whose electrons carry and scatter heat, so Slack's estimate is left out.", "The strained cells have a Gaussian smearing of 0.1 eV, on a k-mesh whose supercell is about 100 Å across. A Gaussian smearing of 0.1 eV, as here, can hide a softness that comes from flat bands at the Fermi level, and this calculation tests neither that width nor its k-mesh."]}, "run_times": {"this_calculation": ["RPBE relaxation in a fixed cell for the elastic constants, 4 runs (8 atoms, 5,290 k-points): from 1.9 min (4 steps) to 14 min (6 steps) on 16 vCPUs (Intel Xeon), summing to 23 min."]}}